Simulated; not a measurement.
{"guest": "Al", "face": "Ni(111)", "about": "Al in place of Ni, from the face inwards. That bears on whether it gathers at the face of a growing film of Ni, or is buried in it.", "method": "Plane-wave PAW DFT in VASP 6.6.1, with its usual datasets at 450 eV. rev-vdW-DF2 made the structures, from the proposals of the learned potential PET-MAD. RPBE, BEEF-vdW and r²SCAN+rVV10 are single points on those, with all lengths scaled to each one's own lattice. The face is an ideal one, in a small cell with no other defect, and energies are electronic unless they say otherwise. The slab is Ni54, 10.1 Å thick with its lowest 18 atoms held, in a cell of 0.48 nm² by 23.6 Å. Its k-mesh is 3×3 for structures and 5×5 for energies, which are extrapolated from a Gaussian smearing of 0.2 eV, and have a dipole correction. The slab is a ferromagnet in every run, and rev-vdW-DF2's nonlocal term has its form for spin. Against rev-vdW-DF2's, lengths are +1.8% in RPBE, +1.2% in BEEF-vdW, -0.6% in r²SCAN+rVV10. The guest is counted from solid Al, and the atom that it replaces from ferromagnetic solid Ni.", "search": "One Ni atom was replaced in each of 3 of its planes. At each site, PET-MAD relaxed 32 starts up to 1.5 Å off the site, and DFT the lowest one or two that stayed within 2.4 Å of it and left the other atoms on theirs. Any structure in which whole planes of the film had slid was set aside, even if lower, since these values are for the unfaulted film. The guest may be lower between the atoms, on top of the face, or where a neighbour has filled the site, none of which is sought here, and nor is any barrier.", "known_errors": ["Our check against measurements, mostly quoted ones, had only lone atoms in pure metals, with no halogen and only two on a lattice site. It added the interstitials' zero-point energies. For the deepest H's energy against the enthalpy of solution in the bulk, in 14 cases (H), rev-vdW-DF2 was off by a mean 0.11 eV (24% of their mean size), and by 21% in the changes between them, which met our mark. The first figure is 42% in RPBE, 52% in BEEF-vdW and 23% in r²SCAN+rVV10. For the face's state against the deepest, beside the enthalpy of segregation, in 15 cases (C, S, Si and H), rev-vdW-DF2 was off by a mean 0.29 eV (23% of their mean size), and by 56% in the changes between them, which missed our mark. The first figure is 25% in RPBE, 25% in BEEF-vdW and 30% in r²SCAN+rVV10. Those on a lattice site were off by 0.70 eV (50%) and 0.75 eV (79%), against measurements that we had marked beforehand as weak.", "In random samples, the differences between a case's states and tops moved by a mean 0.01 eV (1% of their mean size) and at most 0.10 eV, in 174 cases, with two more k-points each way in rev-vdW-DF2. Lone atoms' formation energies then moved by a mean 0.01 eV (1% of their mean size) and at most 0.14 eV, in 171 cases. The Bader charges' grid wasn't tested.", "Our DFT code, a second code with its own datasets, differed on the energies between states and tops by a mean 0.02 eV (1% of their mean size) and at most 0.14 eV, in 122 cases, and in r²SCAN+rVV10 by a mean 0.02 eV (1% of their mean size) and at most 0.15 eV, in 122 cases. It didn't repeat the formation energies.", "On lattice sites, a larger slab moved those differences in rev-vdW-DF2 by a mean 0.11 eV (13% of their mean size) and at most 0.53 eV, in 18 cases, and the formation energies by a mean 0.09 eV (5% of their mean size) and at most 0.59 eV, in 20 cases.", "Between the atoms, a larger slab moved those differences in rev-vdW-DF2 by a mean 0.08 eV (4% of their mean size) and at most 0.37 eV, in 9 cases, and the formation energies by a mean 0.05 eV (4% of their mean size) and at most 0.20 eV, in 9 cases.", "With three times the starts, on the same potential, 1 of 119 states and 1 of 15 tops were new or over 0.05 eV lower."], "sites": [{"site_under_the_outermost_atoms_Å": 0.0, "the_guest_lies": "in the site", "formation_energy_eV": {"rev-vdW-DF2": -1.77, "RPBE": -1.57, "BEEF-vdW": -1.6, "r²SCAN+rVV10": -1.62, "range": "0.20 eV, 12% of their mean size", "signs": "agree"}, "energy_over_that_at_4.0_Å_eV": {"rev-vdW-DF2": -0.24, "RPBE": -0.11, "BEEF-vdW": -0.09, "r²SCAN+rVV10": -0.18, "range": "0.15 eV, 97% of their mean size", "signs": "agree"}, "in_rev-vdW-DF2": {"move_off_the_site_Å": 0.14, "height_over_the_clean_face's_outermost_atoms_Å": 0.14, "nearest_neighbours_Å": {"Ni": [2.48, 2.48, 2.48, 2.48, 2.48, 2.48, 2.56, 2.56, 2.56]}, "bader_charge_e": 1.57, "largest_move_of_a_film_atom_Å": 0.01, "change_of_the_cell's_moment_μB": -2.1, "it_and_its_neighbours_Å": "Al 0.00 0.00 0.14; Ni -1.24 2.15 0.00; Ni 1.24 2.15 0.00; Ni -2.48 0.00 0.00; Ni 1.24 -2.15 0.00; Ni 2.48 0.00 0.00; Ni -1.24 -2.15 0.00; Ni -1.23 0.71 -1.99; Ni 1.23 0.71 -1.99; Ni 0.00 -1.42 -1.99"}}, {"site_under_the_outermost_atoms_Å": 2.0, "the_guest_lies": "in the site", "formation_energy_eV": {"rev-vdW-DF2": -1.65, "RPBE": -1.58, "BEEF-vdW": -1.62, "r²SCAN+rVV10": -1.54, "range": "0.11 eV, 7% of their mean size", "signs": "agree"}, "energy_over_that_at_4.0_Å_eV": {"rev-vdW-DF2": -0.12, "RPBE": -0.11, "BEEF-vdW": -0.11, "r²SCAN+rVV10": -0.1, "range": "0.02 eV, 18% of their mean size", "signs": "agree"}, "in_rev-vdW-DF2": {"move_off_the_site_Å": 0.02, "height_over_the_clean_face's_outermost_atoms_Å": -1.97, "nearest_neighbours_Å": {"Ni": [2.47, 2.47, 2.47, 2.47, 2.47, 2.47, 2.47, 2.47, 2.47, 2.5, 2.5, 2.5]}, "bader_charge_e": 1.97, "largest_move_of_a_film_atom_Å": 0.04, "change_of_the_cell's_moment_μB": -2.6, "it_and_its_neighbours_Å": "Al 0.00 0.00 -1.97; Ni 1.24 -0.71 0.04; Ni -1.24 -0.71 0.04; Ni 0.00 1.43 0.04; Ni 1.24 -2.14 -1.99; Ni 2.47 0.00 -1.99; Ni -1.24 -2.14 -1.99; Ni 1.23 2.14 -1.99; Ni -2.47 0.00 -1.99; Ni -1.24 2.14 -1.99; Ni 0.00 -1.43 -4.02; Ni 1.24 0.72 -4.02; Ni -1.24 0.72 -4.02"}}, {"site_under_the_outermost_atoms_Å": 4.0, "the_guest_lies": "in the site", "formation_energy_eV": {"rev-vdW-DF2": -1.53, "RPBE": -1.46, "BEEF-vdW": -1.51, "r²SCAN+rVV10": -1.44, "range": "0.09 eV, 6% of their mean size", "signs": "agree"}, "in_rev-vdW-DF2": {"move_off_the_site_Å": 0.02, "height_over_the_clean_face's_outermost_atoms_Å": -3.99, "nearest_neighbours_Å": {"Ni": [2.47, 2.48, 2.48, 2.48, 2.48, 2.48, 2.49, 2.49, 2.49, 2.49, 2.49, 2.49]}, "bader_charge_e": 1.94, "largest_move_of_a_film_atom_Å": 0.05, "change_of_the_cell's_moment_μB": -2.4, "it_and_its_neighbours_Å": "Al 0.00 0.00 -3.99; Ni 1.24 -2.14 -3.99; Ni 2.48 0.00 -3.99; Ni -1.24 -2.14 -3.99; Ni 1.24 2.14 -3.99; Ni -2.48 0.00 -3.99; Ni -1.24 2.14 -3.99; Ni 1.24 -0.72 -1.95; Ni 0.00 1.43 -1.95; Ni -1.24 -0.72 -1.95; Ni 0.00 -1.43 -6.03; Ni 1.24 0.72 -6.03; Ni -1.24 0.72 -6.03"}}], "run_times": ["rev-vdW-DF2 single points on a crystal at several volumes in VASP, 2 runs (1 atoms): 356 to 364 s each on 16 vCPUs (AMD EPYC).", "RPBE single points on a crystal at several volumes in VASP, 2 runs (1 atoms): 19 to 41 s each on 16 vCPUs (AMD EPYC).", "BEEF-vdW single points on a crystal at several volumes in VASP, 2 runs (1 atoms): 347 to 380 s each on 16 vCPUs (AMD EPYC).", "r²SCAN+rVV10 single points on a crystal at several volumes in VASP, 2 runs (1 atoms): 100 to 106 s each on 16 vCPUs (AMD EPYC).", "a search with the learned potential PET-MAD, 4 runs (54 atoms): 41 to 63 s each on 16 vCPUs (AMD EPYC).", "rev-vdW-DF2 relaxation of a slab in VASP, with the learned potential PET-MAD choosing the steps, 5 runs (54 atoms): 1,019 to 3,289 s each on 16 vCPUs (AMD EPYC, Intel Xeon).", "rev-vdW-DF2 single point on a slab in VASP, with Bader's charges by critic2, 4 runs (54 atoms): 2,315 to 4,289 s each on 16 vCPUs (AMD EPYC, Intel Xeon).", "RPBE, BEEF-vdW and r²SCAN+rVV10 single points on a slab in VASP, 4 runs (54 atoms): 8,394 to 15,324 s each on 16 vCPUs (AMD EPYC, Intel Xeon)."]}